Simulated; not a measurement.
{"formula": "Sr2Al2Ge2P", "space_group": "C2/m", "property": "electric field gradients and quadrupole couplings", "method": {"name": "r²SCAN", "program": "dft", "known_error": "In our tests on 74 crystals, 83 quadrupole couplings of various elements lay typically 10% from the measured ones, and within 25% four times in five, though small ones can be far off."}, "notes": ["The gradients are for atoms at rest. Vzz is the tensor's principal value of largest size. A coupling is the size of eQVzz/h, for the isotope's tabulated quadrupole moment Q (Stone, IAEA, INDC(NDS)-0833, 2021)."], "caution": "Some of these results are doubtful; see the notes after them.", "structure": {"cell": {"a": 13.093, "b": 4.224, "c": 7.783, "beta": 127.83}, "sites": [["Sr", "4i", 0.4362, 0, 0.1919], ["Al", "4i", 0.2077, 0, 0.3387], ["Ge", "4i", 0.1725, 0, 0.6377], ["P", "2a", 0, 0, 0]], "relaxed_in": "r²SCAN", "starting_structure": "a calculated one from the Alexandria database"}, "values": {"sites": {"Sr": {"Vzz_1e21_V_per_m2": 6.32, "asymmetry": 0.1, "isotope": "87Sr", "quadrupole_coupling_size_MHz": 46.6, "highest_NQR_line_MHz": 7.76}, "Al": {"Vzz_1e21_V_per_m2": -0.45, "asymmetry": 0.85, "Vzz_axis": "along b", "isotope": "27Al", "quadrupole_coupling_size_MHz": 1.58, "highest_NQR_line_MHz": 0.427}, "Ge": {"Vzz_1e21_V_per_m2": 7.99, "asymmetry": 0.11, "isotope": "73Ge", "quadrupole_coupling_size_MHz": 37.9, "highest_NQR_line_MHz": 6.31}, "P": {"Vzz_1e21_V_per_m2": 5.75, "asymmetry": 0.05}}}, "ground_state": {"method": "r²SCAN", "program": "dft", "energy_above_hull_meV_per_atom": 104, "magnetic_order": "none"}, "notes_on_the_results": {"notes": ["By Löwdin's projections, Al's p orbital along the axis of Vzz holds 0.66 electrons, and the two across it 0.63 each on average. These counts move charge from anions to cations, so they compare only between sites with like neighbours, and to about 0.03 electron. In our tests an imbalance of under 0.2 electron followed the gradient poorly.", "At Sr, Ge and P, a coarser mesh of k-points may change the gradient by up to a quarter, or by 0.04 × 10²¹ V/m² where it is small.", "Where the asymmetry is near 1, Vzz's sign and axis say little."]}, "run_times": {"this_property": ["r²SCAN single point with electric field gradients, 2 runs (7 atoms): 16 s (1,080 k-points) and 46 s (2,400 k-points) on 16 vCPUs (Intel Xeon).", "r²SCAN single point (7 atoms, 540 k-points): 20 s on 16 vCPUs (Intel Xeon).", "Together these used 22 vCPU-minutes."]}}